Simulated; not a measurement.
{"material": "amorphous Ga₂O₃ on SiGe", "family": "amorphous insulators on silicon, germanium and other cubic channels", "design": {"channel": "SiGe", "host": "Ga", "guest": null, "share": 0.3, "nitrogen": 0}, "what": "one periodic stack of amorphous Ga₂O₃ and SiGe(001), with two interfaces", "formula": "Ga58Ge44O103Si44", "method": "A stack is periodic, with two abrupt interfaces on SiGe(001), and has no native oxide, interlayer, hydrogen or fixed charge. The insulator has just enough extra anions to take the electrons of the faces' cut bonds. The channel is an unstrained, ordered cell of eight atoms, and not a random alloy. The insulator was melted and quenched between the faces by the learned potential PET-MAD, with every mass set to 25 u, under restraints that keep the channel whole, its back bonds free of anions, the anions apart and the film unpolarised. Then r²SCAN relaxed it for up to about eight steps at one k-point, with the channel's inner planes held, and lined up the two sides by the potentials at their atoms. The insulator's edges are medians over 6 cells of the glass alone, which PET-MAD quenched and r²SCAN relaxed. They are from PBE0 with 1/ε∞ of exact exchange, in one snapshot of PET-MAD's zero-point and 300 K vibrations. The channel's edges are HSE06's at r²SCAN's lattice, with the valence edge raised as spin–orbit coupling raises r²SCAN's. The code is our DFT code, but for the channel's lattice and spin–orbit shift and the glass's ε∞, which are VASP's.", "check_against_measurements": {"summary": "This method failed its check, against internal photoemission from one group on 12 channels and photoemission from seven groups on silicon. Between channels, a change in the insulator's conduction edge over the channel's valence edge was 0.68 eV off (root mean square), where 0.5 was allowed and predicting no change gives 0.70. A change of insulator was 0.69 eV off for electrons, against 0.64, and 0.87 for holes, against 0.92. Without silica, both were about twice as far off as predicting no change. Against internal photoemission, the conduction edges of insulators other than silica lay 0.5 eV too low on silicon, on average, and 0.5 eV too high on germanium. Barriers for holes were 0.7 eV too high on average, and Al₂O₃'s and HfO₂'s on silicon 0.9 to 2.3 eV too high. Nine of the alloy channels weren't compared, SiGe among them. The channel's gap, which the barrier for electrons subtracts, is unchecked, as are the density, the permittivity and the bonds.", "properties": {}}, "caveats": ["The potential feels no long-range field, and it sets where the ions near the interface end up, and so the interface's dipole. Melting eight pairs again in r²SCAN moved their mean barriers by up to 0.7 eV, and the standard errors leave that out.", "A stack has a gap if r²SCAN gives it over 0.3 eV at its one k-point. The others are averaged in, and the mean is unsound if they are the majority.", "By our own rule, a cell is partly crystallised if its cations' strongest Bragg peak is over half a perfect crystal's. Glassy ones have 0.15 to 0.4 of it, and some lie between.", "The hybrid's gaps of these glasses can miss those of real films by about 2 eV either way. Silica's is 9.9 eV against a measured 8.9 (Afanas'ev and Stesmans, 2000)."], "this_stack": {"electron_barrier_ev": null, "hole_barrier_ev": null, "r2scan_gap_at_one_k_point_ev": 0.039}, "mean_of_all_stacks": {"electron_barrier_ev": null, "hole_barrier_ev": null, "percent_with_a_gap": 20.0}, "partly_crystallised": false, "strongest_bragg_peak_of_the_cations": 0.239, "mean_atom_of_the_channel_faces": {"bonds_to_insulator_anions": 2.0, "bonds_to_insulator_cations": 0.0, "bonds_along_the_face": 0.0, "share_with_under_four_bonds": 0.0}, "largest_force_left_ev_angstrom": 0.055, "quench_ps": 13.8, "structure_from_learned_potential": {"lattice_angstrom": [[11.106, 0.0, 0.0], [0.0, 11.106, 0.0], [0.0, 0.0, 33.742]], "sites_fractional": [["Si", 0.9792, 0.9602, 0.4165], ["Ge", 0.2742, 0.2421, 0.4127], ["Si", 0.9913, 0.4718, 0.4145], ["Ge", 0.2534, 0.77, 0.4078], ["Si", 0.4787, 0.9632, 0.4131], ["Ge", 0.7783, 0.2661, 0.4144], ["Si", 0.4684, 0.4691, 0.42], ["Ge", 0.76, 0.7678, 0.4057], ["Si", 0.1231, 0.361, 0.3729], ["Ge", 0.3908, 0.1137, 0.37], ["Si", 0.1141, 0.8783, 0.3678], ["Ge", 0.379, 0.6162, 0.3744], ["Si", 0.619, 0.3742, 0.3766], ["Ge", 0.8857, 0.1156, 0.3742], ["Si", 0.6176, 0.877, 0.3672], ["Ge", 0.8869, 0.6181, 0.3724], ["Si", 0.0019, 0.2435, 0.3304], ["Ge", 0.2464, 0.0034, 0.3293], ["Si", 0.0009, 0.7455, 0.3287], ["Ge", 0.2446, 0.4969, 0.3317], ["Si", 0.507, 0.2501, 0.3308], ["Ge", 0.7472, 0.0056, 0.3299], ["Si", 0.4992, 0.743, 0.3299], ["Ge", 0.7442, 0.5, 0.3324], ["Si", 0.1223, 0.125, 0.288], ["Ge", 0.3778, 0.375, 0.288], ["Si", 0.1223, 0.625, 0.288], ["Ge", 0.3778, 0.875, 0.288], ["Si", 0.6223, 0.125, 0.288], ["Ge", 0.8778, 0.375, 0.288], ["Si", 0.6223, 0.625, 0.288], ["Ge", 0.8778, 0.875, 0.288], ["Si", 0.0027, 0.0, 0.2469], ["Ge", 0.2472, 0.25, 0.2469], ["Si", 0.0027, 0.5, 0.2469], ["Ge", 0.2472, 0.75, 0.2469], ["Si", 0.5027, 0.0, 0.2469], ["Ge", 0.7472, 0.25, 0.2469], ["Si", 0.5027, 0.5, 0.2469], ["Ge", 0.7472, 0.75, 0.2469], ["Si", 0.1223, 0.375, 0.2057], ["Ge", 0.3778, 0.125, 0.2057], ["Si", 0.1223, 0.875, 0.2057], ["Ge", 0.3778, 0.625, 0.2057], ["Si", 0.6223, 0.375, 0.2057], ["Ge", 0.8778, 0.125, 0.2057], ["Si", 0.6223, 0.875, 0.2057], ["Ge", 0.8778, 0.625, 0.2057], ["Si", 0.0027, 0.25, 0.1646], ["Ge", 0.2472, 0.0, 0.1646], ["Si", 0.0027, 0.75, 0.1646], ["Ge", 0.2472, 0.5, 0.1646], ["Si", 0.5027, 0.25, 0.1646], ["Ge", 0.7472, 0.0, 0.1646], ["Si", 0.5027, 0.75, 0.1646], ["Ge", 0.7472, 0.5, 0.1646], ["Si", 0.1223, 0.125, 0.1234], ["Ge", 0.3778, 0.375, 0.1234], ["Si", 0.1223, 0.625, 0.1234], ["Ge", 0.3778, 0.875, 0.1234], ["Si", 0.6223, 0.125, 0.1234], ["Ge", 0.8778, 0.375, 0.1234], ["Si", 0.6223, 0.625, 0.1234], ["Ge", 0.8778, 0.875, 0.1234], ["Si", 0.0073, 0.9983, 0.0808], ["Ge", 0.2494, 0.2478, 0.081], ["Si", 0.0021, 0.5026, 0.0824], ["Ge", 0.2471, 0.7523, 0.0822], ["Si", 0.5085, 0.996, 0.0828], ["Ge", 0.7502, 0.2475, 0.0819], ["Si", 0.505, 0.4999, 0.0812], ["Ge", 0.7503, 0.7471, 0.08], ["Si", 0.122, 0.3784, 0.0421], ["Ge", 0.3878, 0.1217, 0.0423], ["Si", 0.126, 0.874, 0.0379], ["Ge", 0.3881, 0.6375, 0.0426], ["Si", 0.6258, 0.3727, 0.0403], ["Ge", 0.8891, 0.129, 0.0409], ["Si", 0.6274, 0.8757, 0.0392], ["Ge", 0.8884, 0.6295, 0.038], ["Si", 0.9888, 0.2736, 0.9992], ["Ge", 0.282, 0.9809, 0.9989], ["Si", 0.0302, 0.7327, 0.9937], ["Ge", 0.2381, 0.5275, 0.0059], ["Si", 0.5312, 0.2206, 0.0015], ["Ge", 0.7504, 0.0159, 0.999], ["Si", 0.4898, 0.7718, 0.997], ["Ge", 0.7752, 0.4791, 0.9994], ["O", 0.0386, 0.6135, 0.6962], ["Ga", 0.2795, 0.7011, 0.8537], ["O", 0.4853, 0.5325, 0.5464], ["O", 0.765, 0.2952, 0.7566], ["O", 0.5414, 0.0114, 0.4529], ["O", 0.7667, 0.5199, 0.7503], ["Ga", 0.4906, 0.2827, 0.8006], ["O", 0.1005, 0.1247, 0.6535], ["Ga", 0.1818, 0.3233, 0.7611], ["O", 0.0118, 0.4767, 0.6137], ["O", 0.0502, 0.0103, 0.4542], ["Ga", 0.155, 0.56, 0.6087], ["Ga", 0.7374, 0.1321, 0.7656], ["Ga", 0.3332, 0.434, 0.9164], ["O", 0.8603, 0.147, 0.6941], ["Ga", 0.6786, 0.6599, 0.7583], ["Ga", 0.946, 0.7489, 0.7142], ["Ga", 0.3657, 0.2845, 0.7115], ["Ga", 0.0265, 0.9677, 0.7679], ["Ga", 0.0993, 0.9789, 0.5042], ["O", 0.2836, 0.4782, 0.5868], ["O", 0.3195, 0.1756, 0.5918], ["Ga", 0.1149, 0.6362, 0.4838], ["O", 0.4848, 0.0829, 0.8897], ["O", 0.0596, 0.5142, 0.4538], ["O", 0.5764, 0.212, 0.6042], ["O", 0.5454, 0.5637, 0.7411], ["Ga", 0.2252, 0.2433, 0.8517], ["O", 0.2627, 0.4669, 0.7823], ["Ga", 0.6461, 0.7747, 0.8554], ["Ga", 0.8054, 0.2796, 0.6698], ["O", 0.1006, 0.716, 0.6005], ["Ga", 0.5447, 0.2368, 0.9141], ["Ga", 0.1313, 0.4932, 0.8146], ["O", 0.9622, 0.9339, 0.5327], ["O", 0.0552, 0.2153, 0.9619], ["O", 0.3143, 0.6588, 0.7285], ["Ga", 0.1209, 0.9614, 0.8591], ["O", 0.6977, 0.9449, 0.8481], ["O", 0.1318, 0.6316, 0.9839], ["O", 0.6545, 0.7107, 0.4395], ["O", 0.8805, 0.386, 0.4282], ["O", 0.0769, 0.0199, 0.7204], ["O", 0.3295, 0.3247, 0.5219], ["O", 0.337, 0.561, 0.8774], ["O", 0.2479, 0.8584, 0.873], ["Ga", 0.1042, 0.9599, 0.6666], ["O", 0.6949, 0.036, 0.5694], ["Ga", 0.8424, 0.8092, 0.6358], ["O", 0.4521, 0.0727, 0.5301], ["O", 0.4045, 0.26, 0.6621], ["Ga", 0.24, 0.8061, 0.6176], ["O", 0.6074, 0.7611, 0.7964], ["O", 0.5526, 0.7062, 0.9606], ["O", 0.2614, 0.61, 0.6482], ["O", 0.9618, 0.9234, 0.8729], ["Ga", 0.5394, 0.3234, 0.6432], ["O", 0.8804, 0.0265, 0.789], ["O", 0.7356, 0.5207, 0.9513], ["O", 0.4108, 0.982, 0.8199], ["O", 0.3677, 0.8746, 0.4247], ["O", 0.8702, 0.8686, 0.4286], ["O", 0.9654, 0.8513, 0.6706], ["Ga", 0.426, 0.5851, 0.5978], ["O", 0.8597, 0.8049, 0.5825], ["O", 0.8791, 0.1943, 0.5477], ["O", 0.4959, 0.3148, 0.7458], ["O", 0.7593, 0.2175, 0.4637], ["Ga", 0.6678, 0.6464, 0.9274], ["O", 0.3409, 0.7266, 0.5819], ["Ga", 0.8989, 0.4058, 0.749], ["Ga", 0.3216, 0.7522, 0.5268], ["O", 0.2356, 0.4002, 0.7105], ["Ga", 0.8196, 0.2897, 0.5069], ["Ga", 0.8496, 0.9176, 0.83], ["O", 0.6358, 0.1266, 0.9884], ["O", 0.9786, 0.7872, 0.9533], ["O", 0.2654, 0.5998, 0.5083], ["O", 0.9913, 0.5218, 0.7835], ["O", 0.8461, 0.7531, 0.8208], ["O", 0.5161, 0.8295, 0.6908], ["Ga", 0.6273, 0.7202, 0.4917], ["Ga", 0.9808, 0.6826, 0.8025], ["O", 0.4715, 0.7944, 0.5064], ["O", 0.9939, 0.6648, 0.5237], ["O", 0.3632, 0.3698, 0.4284], ["O", 0.5411, 0.4812, 0.6241], ["Ga", 0.639, 0.4754, 0.5438], ["O", 0.8843, 0.3664, 0.9865], ["O", 0.2731, 0.1839, 0.7458], ["O", 0.3204, 0.4728, 0.9663], ["Ga", 0.6763, 0.5872, 0.6239], ["O", 0.775, 0.7675, 0.7268], ["Ga", 0.3068, 0.0535, 0.7828], ["Ga", 0.3821, 0.4779, 0.5051], ["Ga", 0.6279, 0.0942, 0.8569], ["O", 0.9, 0.4044, 0.691], ["O", 0.3628, 0.9087, 0.754], ["O", 0.1409, 0.945, 0.6076], ["Ga", 0.028, 0.7977, 0.5585], ["O", 0.8122, 0.6424, 0.6518], ["Ga", 0.1623, 0.1076, 0.595], ["Ga", 0.2647, 0.3221, 0.5732], ["O", 0.1208, 0.3274, 0.8197], ["O", 0.1593, 0.1104, 0.8784], ["O", 0.4457, 0.9505, 0.6114], ["O", 0.1086, 0.268, 0.5829], ["O", 0.1638, 0.7535, 0.4504], ["Ga", 0.5493, 0.8527, 0.6356], ["O", 0.4961, 0.4497, 0.8106], ["O", 0.0281, 0.2842, 0.7438], ["O", 0.3872, 0.8671, 0.9826], ["Ga", 0.6724, 0.8944, 0.7078], ["O", 0.2344, 0.3071, 0.9028], ["Ga", 0.2145, 0.5641, 0.6982], ["Ga", 0.8639, 0.5711, 0.5366], ["Ga", 0.3997, 0.5628, 0.7708], ["Ga", 0.3573, 0.8131, 0.7098], ["O", 0.6846, 0.2094, 0.8898], ["Ga", 0.5419, 0.9555, 0.5038], ["O", 0.0193, 0.7958, 0.7615], ["O", 0.8059, 0.9854, 0.9518], ["O", 0.752, 0.7713, 0.9026], ["O", 0.6156, 0.1692, 0.8071], ["O", 0.3673, 0.6915, 0.8066], ["O", 0.6204, 0.6101, 0.8745], ["O", 0.1196, 0.6466, 0.8359], ["O", 0.4834, 0.809, 0.8659], ["Ga", 0.9524, 0.3252, 0.579], ["Ga", 0.0213, 0.171, 0.7013], ["O", 0.2536, 0.0406, 0.9515], ["Ga", 0.4677, 0.094, 0.5872], ["O", 0.7579, 0.5306, 0.5804], ["O", 0.918, 0.415, 0.5305], ["O", 0.477, 0.381, 0.8938], ["O", 0.4677, 0.2604, 0.9607], ["O", 0.7078, 0.8919, 0.6527], ["Ga", 0.1773, 0.1691, 0.9312], ["Ga", 0.9389, 0.5308, 0.6597], ["O", 0.4925, 0.514, 0.4656], ["Ga", 0.6381, 0.4091, 0.7353], ["O", 0.1488, 0.999, 0.8043], ["O", 0.6877, 0.8694, 0.5114], ["O", 0.6579, 0.3513, 0.6815], ["O", 0.2642, 0.1591, 0.4569], ["Ga", 0.8734, 0.869, 0.9219], ["Ga", 0.8004, 0.9319, 0.5477], ["Ga", 0.4531, 0.8349, 0.7979], ["O", 0.7165, 0.5884, 0.5094], ["O", 0.8239, 0.2872, 0.6152], ["O", 0.5622, 0.7021, 0.6128], ["O", 0.1753, 0.8351, 0.526], ["Ga", 0.4983, 0.5117, 0.8604], ["O", 0.6748, 0.3185, 0.5363], ["O", 0.1847, 0.0892, 0.5332], ["Ga", 0.4012, 0.9485, 0.8748], ["Ga", 0.727, 0.1974, 0.5771], ["Ga", 0.3174, 0.1578, 0.5072], ["O", 0.6538, 0.0207, 0.7388], ["O", 0.3499, 0.2079, 0.8183], ["O", 0.2439, 0.8575, 0.6711]]}, "structure_after_r2scan": {"lattice_angstrom": [[11.106, 0.0, 0.0], [0.0, 11.106, 0.0], [0.0, 0.0, 33.742]], "sites_fractional": [["Si", 0.9768, 0.9641, 0.4149], ["Ge", 0.2715, 0.2491, 0.412], ["Si", 0.9886, 0.4742, 0.4134], ["Ge", 0.2525, 0.7737, 0.4074], ["Si", 0.4779, 0.9668, 0.4116], ["Ge", 0.7763, 0.2704, 0.4142], ["Si", 0.465, 0.4742, 0.4191], ["Ge", 0.7593, 0.771, 0.4052], ["Si", 0.1207, 0.3628, 0.3726], ["Ge", 0.3882, 0.1189, 0.37], ["Si", 0.1135, 0.8793, 0.3676], ["Ge", 0.3765, 0.62, 0.3743], ["Si", 0.6174, 0.3763, 0.377], ["Ge", 0.8823, 0.1197, 0.3741], ["Si", 0.6179, 0.8781, 0.3669], ["Ge", 0.8855, 0.6211, 0.3724], ["Si", 0.0014, 0.244, 0.33], ["Ge", 0.2467, 0.0037, 0.3291], ["Si", 0.0009, 0.7467, 0.3285], ["Ge", 0.2447, 0.4969, 0.3315], ["Si", 0.507, 0.2515, 0.3305], ["Ge", 0.7476, 0.0056, 0.3294], ["Si", 0.4993, 0.7443, 0.3297], ["Ge", 0.7446, 0.5, 0.3321], ["Si", 0.1223, 0.125, 0.288], ["Ge", 0.3778, 0.375, 0.288], ["Si", 0.1223, 0.625, 0.288], ["Ge", 0.3778, 0.875, 0.288], ["Si", 0.6223, 0.125, 0.288], ["Ge", 0.8778, 0.375, 0.288], ["Si", 0.6223, 0.625, 0.288], ["Ge", 0.8778, 0.875, 0.288], ["Si", 0.0027, 0.0, 0.2469], ["Ge", 0.2472, 0.25, 0.2469], ["Si", 0.0027, 0.5, 0.2469], ["Ge", 0.2472, 0.75, 0.2469], ["Si", 0.5027, 0.0, 0.2469], ["Ge", 0.7472, 0.25, 0.2469], ["Si", 0.5027, 0.5, 0.2469], ["Ge", 0.7472, 0.75, 0.2469], ["Si", 0.1223, 0.375, 0.2057], ["Ge", 0.3778, 0.125, 0.2057], ["Si", 0.1223, 0.875, 0.2057], ["Ge", 0.3778, 0.625, 0.2057], ["Si", 0.6223, 0.375, 0.2057], ["Ge", 0.8778, 0.125, 0.2057], ["Si", 0.6223, 0.875, 0.2057], ["Ge", 0.8778, 0.625, 0.2057], ["Si", 0.0027, 0.25, 0.1646], ["Ge", 0.2472, 0.0, 0.1646], ["Si", 0.0027, 0.75, 0.1646], ["Ge", 0.2472, 0.5, 0.1646], ["Si", 0.5027, 0.25, 0.1646], ["Ge", 0.7472, 0.0, 0.1646], ["Si", 0.5027, 0.75, 0.1646], ["Ge", 0.7472, 0.5, 0.1646], ["Si", 0.1223, 0.125, 0.1234], ["Ge", 0.3778, 0.375, 0.1234], ["Si", 0.1223, 0.625, 0.1234], ["Ge", 0.3778, 0.875, 0.1234], ["Si", 0.6223, 0.125, 0.1234], ["Ge", 0.8778, 0.375, 0.1234], ["Si", 0.6223, 0.625, 0.1234], ["Ge", 0.8778, 0.875, 0.1234], ["Si", 0.0048, 0.9997, 0.0807], ["Ge", 0.2472, 0.2497, 0.0814], ["Si", 0.9998, 0.5037, 0.0823], ["Ge", 0.2456, 0.7537, 0.0822], ["Si", 0.5049, 0.9983, 0.0826], ["Ge", 0.7481, 0.2487, 0.082], ["Si", 0.5031, 0.501, 0.0814], ["Ge", 0.7479, 0.7489, 0.0803], ["Si", 0.1189, 0.3782, 0.0418], ["Ge", 0.3824, 0.1234, 0.0417], ["Si", 0.1226, 0.8751, 0.0373], ["Ge", 0.3837, 0.6358, 0.0422], ["Si", 0.6232, 0.3739, 0.04], ["Ge", 0.8839, 0.1284, 0.0403], ["Si", 0.623, 0.8763, 0.0392], ["Ge", 0.8824, 0.629, 0.0376], ["Si", 0.9842, 0.2736, 0.0001], ["Ge", 0.2786, 0.98, 0.9984], ["Si", 0.0234, 0.7339, 0.9946], ["Ge", 0.2303, 0.5296, 0.006], ["Si", 0.5267, 0.2232, 0.0022], ["Ge", 0.7414, 0.0178, 0.999], ["Si", 0.4849, 0.7721, 0.998], ["Ge", 0.772, 0.4766, 0.9989], ["O", 0.0225, 0.6173, 0.6972], ["Ga", 0.2592, 0.7001, 0.8545], ["O", 0.4756, 0.5341, 0.545], ["O", 0.7489, 0.2956, 0.756], ["O", 0.5375, 0.015, 0.4522], ["O", 0.7487, 0.5211, 0.7517], ["Ga", 0.4735, 0.2844, 0.8006], ["O", 0.0889, 0.1276, 0.653], ["Ga", 0.1659, 0.3254, 0.7607], ["O", 0.9998, 0.4773, 0.6144], ["O", 0.0461, 0.0161, 0.4531], ["Ga", 0.1421, 0.5607, 0.6083], ["Ga", 0.7198, 0.1331, 0.7659], ["Ga", 0.3166, 0.4323, 0.9167], ["O", 0.8469, 0.1514, 0.6918], ["Ga", 0.6624, 0.6623, 0.7598], ["Ga", 0.9279, 0.7525, 0.7142], ["Ga", 0.3495, 0.288, 0.711], ["Ga", 0.008, 0.9704, 0.7675], ["Ga", 0.0904, 0.9827, 0.503], ["O", 0.2748, 0.4808, 0.5886], ["O", 0.3107, 0.1781, 0.591], ["Ga", 0.1086, 0.6408, 0.4826], ["O", 0.4666, 0.084, 0.8898], ["O", 0.0587, 0.5177, 0.4525], ["O", 0.5652, 0.2183, 0.6032], ["O", 0.5285, 0.5663, 0.7423], ["Ga", 0.2087, 0.2424, 0.852], ["O", 0.2437, 0.471, 0.7814], ["Ga", 0.6266, 0.7756, 0.8574], ["Ga", 0.7898, 0.2856, 0.6696], ["O", 0.0858, 0.7154, 0.5983], ["Ga", 0.5291, 0.2364, 0.9148], ["Ga", 0.1135, 0.493, 0.8148], ["O", 0.9517, 0.9385, 0.531], ["O", 0.0487, 0.208, 0.9633], ["O", 0.3004, 0.6628, 0.7283], ["Ga", 0.1026, 0.9608, 0.8584], ["O", 0.6792, 0.9449, 0.8482], ["O", 0.1245, 0.6331, 0.9836], ["O", 0.6496, 0.7184, 0.4389], ["O", 0.8768, 0.3913, 0.4284], ["O", 0.0584, 0.0224, 0.7199], ["O", 0.3199, 0.33, 0.5218], ["O", 0.3182, 0.5592, 0.8769], ["O", 0.2281, 0.8573, 0.8732], ["Ga", 0.091, 0.9633, 0.6661], ["O", 0.6856, 0.0434, 0.568], ["Ga", 0.8302, 0.8123, 0.6349], ["O", 0.4424, 0.0765, 0.5291], ["O", 0.3897, 0.2667, 0.6615], ["Ga", 0.2223, 0.8007, 0.6189], ["O", 0.5883, 0.762, 0.7977], ["O", 0.5462, 0.706, 0.9611], ["O", 0.2375, 0.621, 0.6488], ["O", 0.9449, 0.9202, 0.8719], ["Ga", 0.525, 0.328, 0.6425], ["O", 0.8604, 0.0262, 0.7885], ["O", 0.7295, 0.5167, 0.9504], ["O", 0.3866, 0.9819, 0.8217], ["O", 0.3672, 0.8781, 0.4232], ["O", 0.869, 0.8718, 0.4279], ["O", 0.9519, 0.8533, 0.6702], ["Ga", 0.418, 0.589, 0.5953], ["O", 0.8494, 0.8122, 0.5817], ["O", 0.8715, 0.1999, 0.5485], ["O", 0.4798, 0.3163, 0.7458], ["O", 0.7612, 0.2181, 0.4634], ["Ga", 0.658, 0.6424, 0.9281], ["O", 0.3283, 0.7298, 0.5821], ["Ga", 0.8821, 0.4079, 0.7492], ["Ga", 0.3105, 0.7563, 0.5266], ["O", 0.2201, 0.4043, 0.7096], ["Ga", 0.8164, 0.2935, 0.5064], ["Ga", 0.8305, 0.9159, 0.8298], ["O", 0.6301, 0.1305, 0.9868], ["O", 0.968, 0.7857, 0.9538], ["O", 0.2563, 0.6022, 0.5087], ["O", 0.974, 0.5216, 0.7834], ["O", 0.8262, 0.7524, 0.8188], ["O", 0.5004, 0.8326, 0.6895], ["Ga", 0.617, 0.7244, 0.4904], ["Ga", 0.9635, 0.6829, 0.8022], ["O", 0.4603, 0.7976, 0.5058], ["O", 0.9835, 0.6697, 0.5215], ["O", 0.3586, 0.3768, 0.4293], ["O", 0.5295, 0.4855, 0.6233], ["Ga", 0.6303, 0.4791, 0.5414], ["O", 0.8814, 0.3654, 0.985], ["O", 0.257, 0.1864, 0.7451], ["O", 0.3148, 0.4818, 0.9654], ["Ga", 0.665, 0.5903, 0.6226], ["O", 0.7566, 0.7681, 0.7266], ["Ga", 0.2901, 0.0556, 0.783], ["Ga", 0.3727, 0.4814, 0.503], ["Ga", 0.6085, 0.0935, 0.8568], ["O", 0.8815, 0.411, 0.6914], ["O", 0.3505, 0.9125, 0.7544], ["O", 0.1293, 0.9462, 0.6075], ["Ga", 0.0168, 0.8016, 0.5568], ["O", 0.8002, 0.6456, 0.6505], ["Ga", 0.1542, 0.1086, 0.5941], ["Ga", 0.2557, 0.3257, 0.5732], ["O", 0.1069, 0.3272, 0.8191], ["O", 0.1457, 0.1076, 0.8782], ["O", 0.4375, 0.9568, 0.6106], ["O", 0.0998, 0.2709, 0.5831], ["O", 0.1669, 0.7591, 0.4513], ["Ga", 0.5371, 0.8556, 0.6344], ["O", 0.4765, 0.4505, 0.8111], ["O", 0.0128, 0.2878, 0.7426], ["O", 0.3825, 0.8657, 0.9822], ["Ga", 0.6557, 0.8954, 0.707], ["O", 0.2193, 0.3048, 0.9029], ["Ga", 0.1973, 0.569, 0.699], ["Ga", 0.8542, 0.5753, 0.535], ["Ga", 0.3821, 0.5665, 0.7714], ["Ga", 0.3431, 0.8178, 0.71], ["O", 0.666, 0.211, 0.8885], ["Ga", 0.5311, 0.9585, 0.5026], ["O", 0.0015, 0.7985, 0.7615], ["O", 0.7935, 0.9853, 0.9508], ["O", 0.7393, 0.7693, 0.9024], ["O", 0.5969, 0.1683, 0.8065], ["O", 0.3471, 0.6937, 0.8072], ["O", 0.6014, 0.6106, 0.8755], ["O", 0.1008, 0.6462, 0.8359], ["O", 0.4646, 0.8118, 0.8665], ["Ga", 0.9437, 0.3297, 0.5798], ["Ga", 0.0067, 0.1738, 0.7002], ["O", 0.2517, 0.0372, 0.9495], ["Ga", 0.4597, 0.0977, 0.5856], ["O", 0.7457, 0.5371, 0.5787], ["O", 0.911, 0.4198, 0.5308], ["O", 0.4591, 0.3786, 0.8932], ["O", 0.4582, 0.2632, 0.9618], ["O", 0.695, 0.8932, 0.6521], ["Ga", 0.1677, 0.1642, 0.9314], ["Ga", 0.9264, 0.5347, 0.6601], ["O", 0.4867, 0.5219, 0.465], ["Ga", 0.6213, 0.4115, 0.7354], ["O", 0.1304, 0.0016, 0.8038], ["O", 0.6763, 0.8724, 0.5115], ["O", 0.6414, 0.3546, 0.6815], ["O", 0.2613, 0.1632, 0.456], ["Ga", 0.8611, 0.8658, 0.9229], ["Ga", 0.7902, 0.9374, 0.5465], ["Ga", 0.4345, 0.8365, 0.7999], ["O", 0.7075, 0.592, 0.5077], ["O", 0.8108, 0.295, 0.615], ["O", 0.5515, 0.7059, 0.6114], ["O", 0.1652, 0.8401, 0.526], ["Ga", 0.4805, 0.5114, 0.8611], ["O", 0.6683, 0.3225, 0.5348], ["O", 0.1755, 0.0924, 0.5326], ["Ga", 0.3798, 0.9494, 0.8771], ["Ga", 0.7169, 0.2044, 0.5764], ["Ga", 0.3078, 0.1633, 0.5067], ["O", 0.6399, 0.0256, 0.7364], ["O", 0.3325, 0.2092, 0.8175], ["O", 0.2302, 0.862, 0.6714]]}, "definitions": "The barrier for holes is the channel's valence edge less the insulator's, and that for electrons is the insulator's conduction edge less the channel's. By our own rule, the glass's valence edge passes over one filled level for every 20 anions, which in oxides usually puts it 0.2 to 0.7 eV under the highest, and with nitrogen can put it further. Its conduction edge passes over up to as many empty levels that are spread over fewer than ten atoms.", "notes_on_the_results": {"why_null": "Most of this design's stacks have no gap, so charge can cross their interfaces and pin the line-up. The mean barriers are left null, as are those of each stack with no gap."}, "run_times": ["r²SCAN and HSE06 on the channel's crystal in our DFT code (8 atoms): 40 s on 16 vCPUs (AMD EPYC).", "melt, quench and vibrations of the glass with PET-MAD, 6 runs (125 atoms): 2,142 to 2,286 s each on 4 vCPUs (AMD EPYC).", "r²SCAN relaxation of the glass in our DFT code, 6 runs (125 atoms): 135 to 645 s each on 16 vCPUs (AMD EPYC, Intel Xeon).", "levels of the glass in our DFT code, once with HSE06 and twice with dielectric-dependent PBE0, 6 runs (125 atoms): 434 to 827 s each on 16 vCPUs (AMD EPYC).", "melt and quench of the insulator on the channel with PET-MAD, 10 runs (249 atoms): 562 to 6,340 s each on 16 vCPUs (AMD EPYC, Intel Xeon).", "r²SCAN relaxation of the stack in our DFT code, 10 runs (249 atoms): 176 to 608 s each on 16 vCPUs (AMD EPYC, Intel Xeon)."]}